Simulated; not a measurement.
{"material": "amorphous SiO₂/largely crystalline HfO₂ with an oxide layer of 50% Al and 50% Ta, at 10.9×10¹⁴ cations/cm²", "family": "thinner and thicker dipole layers between amorphous silica and largely crystalline hafnia", "design": {"dopant": "Ta", "codopant": "Al", "share": 50, "cations": 12}, "added_cations_1e14_per_cm2": {"Al": 5.44, "Ta": 5.44}, "method": "Learned potentials made this structure. NEP89 quenched the two films, and PET-MAD relaxed them, and then, with every mass set to 25 u, melted the middle of the stack at 5000 K, held it at 3200 K for 4.5 ps, cooled it to 1400 K in 9 ps and then to 100 K, and relaxed it. r²SCAN at 500 eV (PAW, Γ point, dipole correction) then relaxed it for up to 12 steps, towards 0.12 eV/Å. Atoms tagged 0 stayed where the potentials put them, and those tagged 2 moved as one body. The undoped stacks' and crystalline oxides' values were calculated beforehand in the DFT code, with the same PAW files. A threshold shift is the vacuum step of a blank, which is the same stack with a layer of HfO₂, less this stack's. The blank's layer has as many cations as this one. What HSE06 adds to the blank is taken from a blank with eight. No cell was tested for whether bonds still join the silica to the hafnia.", "check_against_measurements": "At this dose the method failed its check. With La, Al and Y, mean shifts from the blank were 0.37 V off, where predicting no shift gives 0.29, though the three came out in the measured order. From the stack with no layer, which wasn't the check's zero, they were 0.20 V off. The measured values were interpolated or scaled from other doses, and the other elements and quantities are unchecked at this one. Measured with Al alone, in other stacks: +40 mV for each 10¹⁴/cm² (Suarez-Segovia et al., IEEE Electron Device Letters), and +0.12 V for 0.56 nm of its oxide (Zheng et al., IEEE Transactions on Electron Devices, 2022). Measured with Ta alone, in other stacks: about +0.1 V from a cap of unknown dose (Sato et al., VLSI Symposium 2008).", "limits": "There is no silicon channel, gate metal or fixed charge, and the layer was put at the interface by hand. The potentials have no explicit long-range electrostatics. PET-MAD's energies favour large dipoles more than r²SCAN's do, so it probably exaggerates differences between layers. The slab's free faces can set its gap. The melt's height is fixed by an assumed volume for each oxide, which the added thickness mostly repeats.", "note": "This is one small glass. Its step scatters from glass to glass by 0.6 to 1.2 V, depending on the layer, so only the mean of many is a prediction. A state's shares are as the DFT code divides it among the atoms, and another division would give other shares.", "zero_of_the_shifts": "The blank only adds HfO₂ to HfO₂, which should shift nothing, yet its vacuum step lies 0.41 ± 0.05 V from that of the stack with no layer, for an unknown cause. So the zero of these shifts is unsure by about that much, and those from the blank were mostly more negative than the measured ones.", "threshold_shift_of_all_cells_V": {"mean": 0.024, "standard_error": 0.073, "cells": 128, "mean_from_the_stack_with_no_layer": 0.434}, "r2SCAN": {"vacuum_step_hafnia_less_silica_eV": -2.246, "slab_gap_eV": 3.966, "highest_filled_state_shares": {"O": 0.94, "Si": 0.0, "Hf": 0.06, "Al": 0.0, "Ta": 0.0}, "lowest_empty_state_shares": {"O": 0.39, "Si": 0.0, "Hf": 0.61, "Al": 0.0, "Ta": 0.0}, "threshold_shift_V": 0.299, "largest_force_left_eV_per_angstrom": 0.114, "dopants": {"Al": {"effective_coordination_number": 4.39, "oxygen_bond_angstrom": 1.793, "share_of_its_oxygens_on_Si": 0.23, "share_of_its_oxygens_on_Hf": 0.41}, "Ta": {"effective_coordination_number": 4.77, "oxygen_bond_angstrom": 1.928, "share_of_its_oxygens_on_Si": 0.11, "share_of_its_oxygens_on_Hf": 0.41}}, "Si_O_Si_bridges": 44, "oxygens_on_one_Si": 8, "O_O_bonds": 0}, "structure_from_the_learned_potentials": {"cell_angstrom": [10.5, 10.5, 30.0], "elements": "O O O O O Si O Si O O O O Si O Si O Si O Si O O O O Si O Si Si Si O Si O O O Si O Si Si O Si Si O O Si O O Si O Si O O O O O O O Si Si O O O O Si O O O O O O Si O O Si O O O O Hf O Hf Hf Hf Hf O O O O O O O Hf O O O O O O Hf O Hf Hf O O O O O O Hf O O O O Hf O Hf O O O Hf O Hf O O O O Hf O O O O O Hf Hf Hf O O Hf Hf O O Hf O Hf Hf Hf O O O O O O O Al O Ta O Al O O O Ta Ta Ta O O O O O Ta O O Al Al O O Al O Al O O Ta", "tags": "111010001010100110011111111010010001111111010010001100111010000001000010112111222221212221211121221211112122112121212222221122122212111112112112111111111111111111111111111111111111", "positions_angstrom": [[5.021, 0.344, 10.785], [2.301, 8.019, 9.908], [5.93, 9.096, 9.196], [7.817, 4.798, 7.826], [7.798, 4.822, 12.617], [1.522, 1.25, 6.076], [5.402, 3.393, 7.57], [4.64, 0.647, 6.207], [7.274, 8.483, 11.469], [2.52, 8.545, 5.256], [4.107, 4.506, 9.646], [1.077, 5.396, 6.556], [4.873, 10.356, 9.209], [9.558, 6.74, 7.788], [8.636, 4.002, 6.67], [9.376, 1.039, 9.024], [1.67, 9.014, 11.067], [3.071, 0.876, 5.962], [10.462, 2.067, 8.429], [2.688, 10.064, 11.732], [1.16, 8.083, 12.256], [7.454, 6.864, 9.323], [7.671, 1.215, 15.991], [9.144, 5.021, 11.734], [10.253, 3.841, 11.993], [10.392, 7.549, 13.087], [4.219, 10.341, 12.155], [1.106, 8.886, 5.973], [3.449, 3.92, 14.695], [4.436, 5.568, 5.574], [0.708, 10.421, 5.513], [0.582, 2.781, 9.699], [4.964, 9.688, 5.573], [10.241, 6.297, 6.368], [1.336, 2.779, 5.47], [8.108, 9.487, 12.453], [4.856, 7.73, 13.87], [8.729, 0.142, 11.488], [3.096, 4.638, 10.912], [9.448, 10.31, 10.055], [4.76, 8.838, 12.702], [9.111, 5.056, 10.09], [2.011, 4.146, 6.102], [0.463, 9.848, 10.365], [1.316, 8.785, 7.6], [4.153, 4.334, 8.054], [1.594, 5.13, 10.427], [5.995, 3.208, 6.045], [0.04, 7.7, 5.59], [4.352, 5.691, 7.195], [0.434, 6.995, 14.486], [8.889, 3.132, 17.676], [7.597, 3.036, 5.939], [9.241, 5.176, 5.701], [3.256, 10.15, 9.095], [0.977, 3.679, 10.94], [7.258, 8.381, 9.822], [9.753, 3.099, 7.411], [8.349, 3.54, 14.932], [5.626, 4.54, 5.18], [3.855, 8.33, 7.494], [4.02, 8.399, 5.865], [4.667, 7.1, 5.129], [5.421, 1.825, 5.441], [1.115, 1.322, 7.621], [8.592, 9.156, 9.327], [2.792, 3.655, 7.456], [5.012, 0.698, 7.791], [2.661, 8.774, 8.517], [3.067, 4.83, 5.06], [2.458, 3.198, 11.503], [8.626, 5.834, 8.756], [2.407, 0.528, 17.374], [2.71, 3.177, 20.724], [2.277, 2.109, 24.938], [7.919, 0.001, 18.929], [3.864, 9.108, 20.842], [5.807, 8.49, 21.059], [7.526, 8.507, 24.511], [2.275, 5.92, 23.416], [0.526, 8.508, 24.514], [0.527, 3.256, 24.513], [7.527, 7.034, 23.123], [9.177, 0.281, 21.267], [0.526, 9.758, 22.929], [1.804, 9.691, 15.02], [0.527, 1.785, 23.124], [5.777, 7.362, 24.937], [0.527, 4.508, 22.931], [7.278, 9.924, 20.75], [9.274, 9.801, 24.885], [4.136, 10.356, 19.269], [2.88, 5.601, 16.648], [0.51, 1.675, 20.099], [9.275, 2.109, 24.937], [1.709, 6.61, 18.573], [4.027, 8.506, 24.514], [7.525, 1.784, 23.123], [4.158, 1.737, 20.358], [5.776, 5.92, 23.415], [8.015, 8.983, 16.367], [0.457, 4.64, 19.339], [5.855, 5.677, 21.254], [1.943, 8.46, 20.976], [2.276, 7.36, 24.94], [7.204, 2.221, 19.835], [5.775, 0.671, 23.413], [9.276, 7.36, 24.939], [5.624, 0.544, 21.318], [2.564, 0.471, 21.293], [4.024, 4.506, 22.932], [0.664, 10.219, 20.819], [7.526, 9.757, 22.928], [1.792, 7.87, 15.636], [4.024, 9.756, 22.93], [4.047, 7.138, 19.915], [2.274, 9.802, 24.888], [2.275, 0.671, 23.414], [0.526, 7.034, 23.124], [9.276, 0.672, 23.412], [5.776, 2.111, 24.938], [5.775, 4.552, 24.89], [5.415, 10.166, 16.885], [9.6, 6.029, 21.297], [7.526, 3.256, 24.514], [4.026, 1.784, 23.124], [7.359, 5.158, 19.092], [4.026, 7.033, 23.127], [7.524, 4.507, 22.93], [2.273, 4.551, 24.89], [6.242, 6.974, 19.699], [9.276, 5.921, 23.415], [7.26, 3.932, 20.775], [9.189, 3.237, 20.881], [9.296, 8.738, 13.263], [9.126, 8.926, 18.137], [3.929, 4.892, 20.731], [9.276, 4.55, 24.887], [0.356, 8.745, 16.851], [0.674, 3.568, 20.985], [5.776, 9.802, 24.887], [0.636, 6.863, 20.351], [9.035, 1.743, 19.254], [4.026, 3.256, 24.515], [7.648, 5.815, 15.941], [3.733, 5.434, 12.11], [5.794, 3.296, 13.777], [2.084, 5.657, 21.308], [5.552, 6.208, 13.833], [4.309, 0.936, 13.322], [10.099, 0.333, 17.964], [3.536, 6.676, 18.187], [10.497, 1.572, 15.615], [6.966, 4.593, 14.353], [3.367, 7.116, 14.303], [9.007, 2.374, 16.025], [5.552, 8.457, 15.147], [10.357, 8.714, 19.772], [3.295, 8.142, 17.082], [6.922, 10.139, 15.53], [4.048, 3.748, 16.881], [0.89, 0.154, 16.463], [9.263, 6.801, 18.075], [4.276, 1.937, 16.002], [9.692, 6.448, 12.176], [4.03, 4.897, 18.684], [5.502, 7.175, 17.841], [8.535, 5.253, 17.421], [7.193, 10.115, 13.645], [10.299, 4.961, 16.523], [4.352, 2.386, 14.269], [3.85, 5.39, 13.816], [4.406, 2.318, 18.408], [5.269, 3.314, 20.933], [4.967, 8.451, 16.814], [5.63, 4.342, 16.198], [4.141, 0.787, 17.517], [2.057, 3.254, 17.343], [7.776, 8.206, 19.643], [1.281, 4.876, 17.604]]}, "structure_after_r2SCAN": {"cell_angstrom": [10.5, 10.5, 30.0], "elements": "O O O O O Si O Si O O O O Si O Si O Si O Si O O O O Si O Si Si Si O Si O O O Si O Si Si O Si Si O O Si O O Si O Si O O O O O O O Si Si O O O O Si O O O O O O Si O O Si O O O O Hf O Hf Hf Hf Hf O O O O O O O Hf O O O O O O Hf O Hf Hf O O O O O O Hf O O O O Hf O Hf O O O Hf O Hf O O O O Hf O O O O O Hf Hf Hf O O Hf Hf O O Hf O Hf Hf Hf O O O O O O O Al O Ta O Al O O O Ta Ta Ta O O O O O Ta O O Al Al O O Al O Al O O Ta", "tags": "111010001010100110011111111010010001111111010010001100111010000001000010112111222221212221211121221211112122112121212222221122122212111112112112111111111111111111111111111111111111", "positions_angstrom": [[5.077, 0.543, 10.659], [2.326, 8.089, 9.958], [5.934, 9.107, 9.2], [7.817, 4.798, 7.826], [7.935, 5.188, 12.516], [1.522, 1.25, 6.076], [5.402, 3.393, 7.57], [4.64, 0.647, 6.207], [7.298, 8.536, 11.431], [2.52, 8.545, 5.256], [4.148, 4.521, 9.641], [1.077, 5.396, 6.556], [4.89, 10.376, 9.178], [9.558, 6.74, 7.788], [8.636, 4.002, 6.67], [9.333, 1.029, 8.908], [1.737, 9.222, 11.017], [3.071, 0.876, 5.962], [10.462, 2.067, 8.429], [2.732, 10.331, 11.633], [1.216, 8.456, 12.318], [7.454, 6.852, 9.341], [7.914, 1.519, 15.745], [9.307, 5.176, 11.673], [10.326, 3.938, 11.996], [10.477, 7.707, 13.018], [4.274, 10.592, 12.025], [1.106, 8.886, 5.973], [3.632, 4.17, 14.536], [4.436, 5.568, 5.574], [0.708, 10.421, 5.513], [0.557, 2.691, 9.765], [4.964, 9.688, 5.573], [10.241, 6.297, 6.368], [1.336, 2.779, 5.47], [8.153, 9.569, 12.352], [4.97, 8.0, 13.663], [8.831, 0.168, 11.383], [3.097, 4.707, 10.856], [9.487, 10.312, 9.936], [4.82, 9.08, 12.489], [9.201, 5.079, 10.048], [2.011, 4.146, 6.102], [0.532, 9.953, 10.213], [1.316, 8.785, 7.6], [4.153, 4.334, 8.054], [1.602, 5.097, 10.28], [5.995, 3.208, 6.045], [0.04, 7.7, 5.59], [4.352, 5.691, 7.195], [0.543, 7.21, 14.431], [9.11, 3.483, 17.438], [7.597, 3.036, 5.939], [9.241, 5.176, 5.701], [3.273, 10.153, 9.077], [1.01, 3.684, 10.913], [7.273, 8.385, 9.79], [9.753, 3.099, 7.411], [8.519, 3.935, 14.81], [5.626, 4.54, 5.18], [3.855, 8.33, 7.494], [4.02, 8.399, 5.865], [4.667, 7.1, 5.129], [5.421, 1.825, 5.441], [1.115, 1.322, 7.621], [8.627, 9.12, 9.281], [2.792, 3.655, 7.456], [5.012, 0.698, 7.791], [2.661, 8.774, 8.517], [3.067, 4.83, 5.06], [2.5, 3.278, 11.509], [8.626, 5.834, 8.756], [2.615, 0.866, 17.146], [2.91, 3.553, 20.47], [2.481, 2.504, 24.638], [8.092, 0.37, 18.671], [4.041, 9.448, 20.56], [5.985, 8.842, 20.756], [7.731, 8.901, 24.211], [2.479, 6.315, 23.116], [0.73, 8.902, 24.213], [0.731, 3.651, 24.213], [7.731, 7.428, 22.823], [9.377, 0.664, 20.968], [0.73, 10.153, 22.628], [1.946, 10.086, 14.761], [0.731, 2.18, 22.823], [5.982, 7.756, 24.637], [0.731, 4.903, 22.63], [7.475, 10.234, 20.469], [9.478, 10.195, 24.584], [4.341, 10.703, 19.018], [3.134, 5.891, 16.396], [0.725, 2.058, 19.823], [9.479, 2.504, 24.637], [1.91, 6.929, 18.26], [4.231, 8.901, 24.214], [7.729, 2.179, 22.823], [4.367, 2.108, 20.133], [5.98, 6.315, 23.115], [8.162, 9.287, 16.131], [0.636, 4.979, 19.049], [6.054, 6.063, 20.963], [2.118, 8.832, 20.646], [2.48, 7.755, 24.639], [7.384, 2.676, 19.471], [5.979, 1.066, 23.112], [9.48, 7.754, 24.638], [5.877, 0.933, 21.024], [2.768, 0.837, 21.008], [4.228, 4.901, 22.632], [0.858, 10.592, 20.505], [7.73, 10.152, 22.627], [1.93, 8.264, 15.373], [4.228, 10.151, 22.63], [4.223, 7.482, 19.627], [2.478, 10.196, 24.587], [2.48, 1.066, 23.114], [0.731, 7.429, 22.824], [9.48, 1.066, 23.112], [5.98, 2.505, 24.638], [5.98, 4.947, 24.589], [5.588, 10.476, 16.673], [9.786, 6.399, 20.999], [7.73, 3.651, 24.213], [4.23, 2.179, 22.824], [7.566, 5.554, 18.797], [4.23, 7.428, 22.827], [7.728, 4.902, 22.63], [2.477, 4.946, 24.59], [6.414, 7.319, 19.383], [9.48, 6.316, 23.114], [7.462, 4.327, 20.475], [9.376, 3.585, 20.646], [9.245, 8.749, 13.218], [9.31, 9.292, 17.858], [4.116, 5.266, 20.461], [9.48, 4.944, 24.586], [0.532, 9.146, 16.61], [0.864, 3.933, 20.704], [5.981, 10.197, 24.586], [0.801, 7.222, 20.008], [9.212, 2.108, 19.014], [4.23, 3.651, 24.214], [7.817, 6.243, 15.723], [3.671, 5.622, 11.999], [5.996, 3.542, 13.607], [2.266, 6.05, 21.008], [5.625, 6.466, 13.63], [4.432, 1.183, 13.185], [10.29, 0.704, 17.736], [3.724, 6.997, 17.894], [10.71, 1.965, 15.375], [7.078, 4.906, 14.223], [3.474, 7.42, 14.106], [9.208, 2.718, 15.805], [5.678, 8.766, 14.901], [10.5, 9.074, 19.521], [3.424, 8.479, 16.809], [7.073, 10.474, 15.33], [4.261, 4.061, 16.673], [1.092, 0.549, 16.224], [9.534, 7.134, 17.82], [4.532, 2.234, 15.814], [10.031, 6.565, 11.998], [4.251, 5.232, 18.432], [5.631, 7.499, 17.546], [8.763, 5.608, 17.134], [7.27, 10.371, 13.451], [10.51, 5.255, 16.232], [4.541, 2.657, 14.08], [3.917, 5.676, 13.681], [4.604, 2.665, 18.193], [5.471, 3.696, 20.681], [5.093, 8.786, 16.545], [5.845, 4.676, 15.976], [4.347, 1.121, 17.318], [2.287, 3.572, 17.082], [7.946, 8.544, 19.32], [1.48, 5.189, 17.322]]}, "run_times": ["melt and quench of 2 cells with the learned potential PET-MAD, 64 runs (180 atoms): 3,320 to 6,117 s each on 4 vCPUs (AMD EPYC, Intel Xeon).", "r²SCAN relaxation, 128 runs (180 atoms): 128 to 906 s each on 16 vCPUs (AMD EPYC, Intel Xeon).", "HSE06 single point, 4 runs (180 atoms): 454 to 671 s each on 16 vCPUs (AMD EPYC)."]}